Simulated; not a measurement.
{"formula": "Ce3In", "space_group": "Pm-3m", "property": "dilute substitutional solute", "of": {"solute": "Si"}, "method": {"name": "r²SCAN supercell, relaxed in a fixed cell and corrected for its strain", "program": "dft", "known_error": "In pure non-magnetic metals, plain r²SCAN missed 22 measured heats of solution by 0.13 eV on average and up to 0.5, 32 changes of volume by 0.6 Å³ and up to 3.8, with transition metals' the worst, and 18 bindings with a vacancy by 0.07 eV and up to 0.2, and all three heats at saturation were 0.3 to 0.7 eV too high; no compound was checked; no magnet was checked in this functional."}, "notes": ["One atom of Si took the place of one of In or Ce in a ferromagnetic supercell of 48 atoms that repeats every 12.0 Å, and the atoms were relaxed in the fixed cell. Each of two unlike sites was calculated.", "The remaining notes are on the crystal's structure and ground state.", "r²SCAN leaves the 4f electron of trivalent Ce at the Fermi level, which can make an insulator a metal. A partly filled 4f shell has several states in r²SCAN, and a calculation can end in one that is up to 0.1 eV per atom above the lowest.", "r²SCAN can give a metal moments that are too large, or that the real one lacks, and can choose the wrong order."], "caution": "Some of these results are doubtful; see the notes after them.", "structure": {"cell": {"a": 4.897}, "sites": [["Ce", "3c", 0, 0.5, 0.5], ["In", "1a", 0, 0, 0]], "relaxed_in": "r²SCAN", "starting_structure": "a calculated one from the Materials Project"}, "values": {"replaces": "In", "heat_of_solution_from_its_element_eV": -1.46, "chemical_potential_of_the_replaced_atom_for_that_heat_from_its_element_eV": -1.36, "heat_of_solution_at_saturation_eV": 0.23, "change_of_volume_Å3_per_solute_atom": -19.9, "solute_moment_μB": -0.1}, "ground_state": {"method": "r²SCAN", "program": "dft", "energy_above_hull_meV_per_atom": 0, "magnetic_order": "ferromagnetic"}, "notes_on_the_results": {"notes": ["Its heat of solution on In is −1.46 eV, counted from Si (space group Fd-3m), so dissolving it gives off heat. That is for the growth of the host that favours the solute most, with a chemical potential, counted from the element at 0 K, of −1.36 eV for In, in equilibrium with elemental Ce. The heat would be −0.04 eV on Ce, in the growth that favours each. So those differences needn't be site preferences. The Si prefers the site of In to that of Ce by 1.56 eV where the host is grown poorest in In, and the site of In to that of Ce by 0.96 eV where it is poorest in Ce. At saturation the heat on In is 0.23 eV, with chemical potentials, counted from the elements at 0 K, of −1.69 eV for Si and −1.36 eV for In, in equilibrium with elemental Ce and solid Ce₅Si₃ from the Materials Project. The higher the heat at saturation, the less dissolves.", "With the Si on In, relaxing moves the nearest atoms: 12 Ce by 0.10 Å inwards on average. The Si stays on the site, and as nearest neighbours has 12 Ce at 3.37 Å. By the cell's stress and the host's bulk modulus, each atom of Si would shrink the crystal by 19.9 Å³, or 68% of a mean atom's volume. For the fixed cell's strain, 0.02 eV has been taken off its energy there. For a large misfit, larger cells changed the heats by up to 0.2 eV in our three tests, and may change them by more. The Si has a moment of 0.15 μB, against the host's. It changes the crystal's net moment by +0.15 μB.", "On Ce the Si would change the volume by −18.3 Å³, has next to no moment, and has 8 Ce at 3.08 to 3.35 Å and 4 In at 3.14 to 3.93 Å.", "No site between the atoms was calculated. Each cell was relaxed again after the Si had been pushed 0.3 Å off its place, so that no symmetry could hold it. That lowered the cell's energy by 0.03 eV for the lone Si on Ce, and the results above are for that form. A lower form may still have been missed. Zero-point motion and the entropy of vibrations are left out."]}, "run_times": {"this_property": ["Choice of a supercell: 2 s on 16 vCPUs (Intel Xeon).", "r²SCAN single point, 3 runs (4 atoms, 1,500 k-points, spin-polarised): 1.8 to 2.9 min each on 4 vCPUs, summing to 6.6 min.", "r²SCAN single point, 2 runs (48 atoms, 5×5×5 k-mesh, spin-polarised): 8.2 to 17 min each on 32 vCPUs.", "r²SCAN single point (48 atoms, 5×5×5 k-mesh, spin-polarised): 8.0 min on 16 vCPUs (AMD EPYC).", "r²SCAN relaxation in a fixed cell, 7 runs (48 atoms, 18 k-points, spin-polarised): from 92 s (3 steps) to 16 min (5 steps) on 16 vCPUs, summing to 51 min.", "Together these used 29 vCPU-hours.", "Its runs, timed or not, include those on the perfect crystal, but not any shared ones behind its elements' energies and its competing phases."]}}